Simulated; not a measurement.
{"formula": "CsK5Ru2O9", "space_group": "Pnma", "property": "refractive index and optical absorption", "method": {"name": "r²SCAN by independent particles, moved to HSE06's gap, without excitons, local fields, phonons or spin–orbit coupling", "program": "dft", "known_error": "We have no test on magnets, and in our tests on 54 other crystals with direct gaps over 1.2 eV, it missed the refractive index measured below the gap by 3% on average."}, "notes": ["The onsets share the error of HSE06's gap. In our one test on a magnet of a 4d or 5d metal HSE06's gap was about 2 eV wider than the measured one, and in 44 magnetic insulators of 3d metals it missed by 0.7 eV on average.", "Coordinates of k are in the reciprocal axes of the conventional cell.", "The remaining notes are on the crystal's structure and ground state.", "r²SCAN can choose the wrong magnetic order, or give one to a crystal that really has none."], "caution": "Some of these results are doubtful; see the notes after them.", "structure": {"cell": {"a": 17.025, "b": 8.223, "c": 9.077}, "sites": [["Cs", "4c", 0.2277, 0.25, 0.2436], ["K", "4c", 0.4784, 0.25, 0.7469], ["K", "8d", 0.0998, 0.0036, 0.5343], ["K", "8d", 0.1026, 0.5128, 0.9785], ["Ru", "4c", 0.0069, 0.25, 0.2517], ["Ru", "4c", 0.2457, 0.25, 0.8002], ["O", "4c", 0.0026, 0.25, 0.4657], ["O", "4c", 0.0102, 0.25, 0.038], ["O", "4c", 0.1469, 0.25, 0.736], ["O", "4c", 0.3144, 0.25, 0.6558], ["O", "4c", 0.4002, 0.25, 0.2538], ["O", "8d", 0.0596, 0.0599, 0.2551], ["O", "8d", 0.2439, 0.5777, 0.4176]], "relaxed_in": "r²SCAN", "starting_structure": "a calculated one from the Materials Project"}, "values": {"refractive_index_at_long_wavelengths": 1.87, "electronic_permittivity": 3.52, "refractive_index_at_589_nm": 2.03, "refractive_index_at_589_nm_by_polarisation": {"along a": 2.05, "along b": 1.9, "along c": 2.16}, "birefringence_at_long_wavelengths": 0.113, "birefringence_at_589_nm": 0.263, "abbe_number": null, "onset_of_direct_absorption_at_1_per_μm_eV": 2.07, "onset_above_band_gap_eV": 0.01, "onset_of_direct_absorption_at_10_per_μm_eV": 3.6, "direct_absorption_at_589_nm_per_μm": 6.0, "efficiency_of_an_ideal_solar_cell_0.5_μm_thick_by_direct_absorption_percent": 7.9}, "ground_state": {"method": "r²SCAN", "program": "dft", "energy_above_hull_meV_per_atom": 0, "magnetic_order": "antiferromagnetic", "kind_of_order_is_decided_in_this_method": false}, "notes_on_the_results": {"notes": ["Every transition is moved up by 1.33 eV, which makes the least direct gap 2.07 eV, as in HSE06. That is also its band gap, to within 0.02 eV.", "The transition across r²SCAN's least direct gap, at the zone-boundary point k = (0, 0.5, 0), is forbidden or nearly so: its Kane energy 2|p|²/m is under 0.01 eV. The first transition at that point whose mean Kane energy is 1 eV or more lies 1.78 eV higher.", "Some polarisation reaches 1 per μm at 2.07 eV, but from 2.20 to 2.72 eV none does, and only at 2.87 eV do they all. By axis, it is first reached at 2.07 eV along a, 2.73 eV along b and 2.07 eV along c. In between, the strongest absorption falls back to 0.00 per μm, at 2.33 eV.", "Up to 9 eV, the mean ε₂, smoothed by 0.1 eV, has 9 peaks, of which the lowest in energy and the most prominent are 0.37 at 2.8 eV, 3.8 at 4.0 eV, 5.3 at 6.5 eV and 5.7 at 7.2 eV.", "Light of 589 nm lies above the direct gap, so the index there is the real part of a complex one, which we haven't tested and which can change fast with the wavelength. The mean index rises by 0.0355 from 656 to 486 nm, for an Abbe number of 28.1, which doesn't count, since the crystal absorbs at or near those wavelengths.", "Sunlight (AM1.5G) offers 13.3 mA/cm² above the band gap of 2.06 eV, of which a film 500 nm thick on a mirror, with no reflection at its front, absorbs 5.0. With only the radiative loss of a perfect absorber with that gap, a film's efficiency would be 7.9%. That is as uncertain as the absorption near the edge.", "The shift exceeds the gap that it corrects, so the strength of the absorption near the edge is uncertain. Where that absorption is strong, the index is uncertain too, even at long wavelengths. In a magnet one shift for all transitions is crude, and those within an ion's own shell, which colour many such crystals, are missing.", "A weaker band lies below the main absorption, and the onset at 1 per μm may be either's.", "The remaining notes are on the crystal's structure and ground state.", "The magnetic order is undecided, since the lowest states are too close to rank with confidence.", "Without a U, the gap in r²SCAN of a compound with moments on an open d shell can be several times too narrow.", "The ground state leaves out spin–orbit coupling, which is strong on Ru, and can change or remove the moments, and with them the order and any gap."]}, "run_times": {"this_property": ["HSE06 single point with band energies (68 atoms, 4 k-points, bands at 2 k-points, spin-polarised): 2.9 min on 32 vCPUs (Intel Xeon).", "r²SCAN single point with independent-particle optics (68 atoms, 36 k-points, 18-point k-mesh for the optics, 567 bands, k·p interpolation between the k-points, spin-polarised): 11 min on 16 vCPUs (Intel Xeon).", "r²SCAN single point with independent-particle optics (68 atoms, 36 k-points, 1 k-point for the optics, 132 empty bands, spin-polarised): 9.3 min on 16 vCPUs (Intel Xeon).", "Together these used 6.9 vCPU-hours."]}}